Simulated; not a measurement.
{"step": "SiH4* → SiH3* + H*", "covered_by": "PF3*, 7 in the cell, or 4.4 a nm²", "face": "IrSi(011)", "about": "Part of a network of reactions for the thermal atomic layer deposition of IrSi on itself. The slab was cut from the crystal at rev-vdW-DF2's lattice (a = 5.556, b = 3.295, c = 6.265 Å), and is 7.4 Å thick, with its lowest 50% of atoms held and Si outermost. In rev-vdW-DF2 it had the lowest surface energy, by only 1 to 3%, of 38 endings of 9 low-index faces that aren't polar, each in its smallest cell, at chemical potentials midway between those of the film's equilibria with its two neighbouring solids. In rev-vdW-DF2's tests of this slab with Cl, CO and an adatom, a finer k-mesh than the energies' moved an energy of adsorption by up to 0.03 eV (1.6%), and more held layers by 0.07 eV (4.1%), where the percentages are of those energies' mean size.", "method": "Plane-wave PAW DFT in our DFT code. rev-vdW-DF2 made the structures and vibrations, from starts that learned potentials proposed, and r²SCAN+rVV10, optB88-vdW and RPBE are single points on those structures. optB88-vdW is close kin to rev-vdW-DF2, so their agreement shows little. RPBE has no dispersion, so it binds large fragments too weakly, to the slab and to each other. A star marks what is adsorbed. Energies are electronic, with no zero-point energy unless they say so. PET-MAD ran with D3 dispersion. The slab is Ir48Si48, with its lowest 48 atoms held, in a cell of 1.57 nm² by 25 Å, with a dipole correction. Its k-mesh is 2×2 shifted for structures and 2×2 shifted for energies, which are extrapolated from a Gaussian smearing of 0.2 eV. Each energy had a search for lower electronic states. rev-vdW-DF2's also tested for a magnet, and the other methods have spin only where it found one. In a bond or a structure the slab's atoms are marked (s) and the layer's (l), and z is from the slab's highest atom under the layer alone. Atoms count as bonded within 1.22 times the sum of their covalent radii plus 0.1 Å, and hollows of different stacking aren't told apart. Wavenumbers are with the slab held still, so by the reduced mass the stretch of a bond to one of its atoms is too low, by up to about half where that atom is much the lighter. The layer is held still too, so the stretch of a heavy atom's bond to one of its light atoms can be several times too low. The layer's copies are spectators, and whatever the equation names is added to them. Every structure has that same count, which stay whole on the slab but are arranged anew, and its energy is taken against the layer alone, as its own search arranged it, which needn't be the lowest way. What is added can squeeze the spectators into the rest of a small cell, which can cost more than on a wide face at this coverage. Only a metal atom that is added, bare or in a complex, may bond to spectators, and not if one of its ligands is their like. Any other bond to one counts as another species, and so as another step. Whether such a layer would form, or last at a process's temperature, isn't tested here. Each reactant and product is at its lowest found, in a cell of its own with the whole layer. But SiH4* was sought by landing the free molecule, so a lower form may lie behind a barrier. A path may pass through such a form, and the values still count from the given one.", "the_layer_alone_in_rev-vdW-DF2": {"copies_by_their_bonds": {"P to 1 Ir": 7}}, "search": "The learned potential PET-MAD began 18 scans and 40 guesses with the bonds half made, tried tops in 80 further arrangements of the spectators, and refined the lowest. DFT tried 2 of its lowest paths, and a lower one may exist. Moves between sites, of the spectators too, are taken to be faster than the step.", "known_errors": ["Against 15 barriers of small molecules on Ru, Rh, Ir and NiAl, derived from measurements (three are those of functionals that match molecular beams, one of them RPBE), the mean absolute error was 0.41 eV (46% of the mean size) in rev-vdW-DF2, 0.50 (55%) in r²SCAN+rVV10, 0.35 (39%) in optB88-vdW and 0.16 (18%) in RPBE. On average rev-vdW-DF2 put the 7 from the gas 0.56 eV (77%) too low, the 5 splittings on the surface 0.29 eV (31%) too low and the 3 recombinations 0.28 eV (22%) too high. In rev-vdW-DF2, 29 differences between them of over 0.2 eV (0.87 on average) were 58% off, and 86% had the right sign. So rev-vdW-DF2 missed our pass mark (0.2 eV and 25%, with differences under 50% off and 85% right in sign). RPBE met it. Trends between faces are barely tested. No measured case had a halogen, a precursor or a large ligand, or was on Mo or a silicide.", "That check is of clean faces. Among spectators only two values were checked, water's binding among O on Ru and CO's barrier to burning among O on Rh (with 0.44 of a layer, against the measured 0.5), and the mean absolute error was 0.18 eV (20% of the mean size) in rev-vdW-DF2, 0.33 (37%) in r²SCAN+rVV10, 0.18 (21%) in optB88-vdW and 0.27 (30%) in RPBE. These are too few for a pass.", "A lower arrangement may exist. A fragment that is no step's reactant has seldom had such a start.", "Of 161 random states and tops on covered faces, a search twice as long from another seed found one lower by over 0.1 eV for 29 (18%), by 1.12 eV at most, and only a higher one for 25. It found one for 1 of the 2 that had none.", "In 14 random cases with no spin in the narrower cells, VASP's r²SCAN+rVV10 gave the saddles' heights over their two ends within 0.008 eV of this program's on average (1.0% of their mean size), and 0.04 eV at worst."], "outcome": "The top is a saddle that was converged on DFT's forces, with a negative curvature along its mode. DFT relaxations from its two sides gave the structures before and after it. Those could stop at 0.05 eV/Å, so either may be a shelf and no true minimum. The saddle's mode hardly changes the reacting Si–H distance, so it's mainly another motion, such as a turn, a slide or an approach to the slab.", "top_above_the_reactants_eV": {"covered": {"rev-vdW-DF2": 0.19, "r²SCAN+rVV10": 0.11, "optB88-vdW": 0.21, "RPBE": 0.59, "range": "0.48 eV, 175% of their mean size (0.10 eV without RPBE)"}}, "top_above_the_free_molecule_eV": {"covered": {"rev-vdW-DF2": -0.05, "r²SCAN+rVV10": -0.15, "optB88-vdW": -0.14, "RPBE": 0.73, "range": "0.88 eV, 329% of their mean size (0.10 eV without RPBE)", "signs": "differ, but only by RPBE's"}}, "top_above_the_products_eV": {"covered": {"rev-vdW-DF2": 0.81, "r²SCAN+rVV10": 1.05, "optB88-vdW": 0.58, "RPBE": 0.55, "range": "0.50 eV, 67% of their mean size (0.47 eV without RPBE)"}}, "reaction_energy_eV": {"covered": {"rev-vdW-DF2": -0.62, "r²SCAN+rVV10": -0.93, "optB88-vdW": -0.37, "RPBE": 0.04, "range": "0.97 eV, 198% of their mean size (0.56 eV without RPBE)", "signs": "differ, but only by RPBE's"}, "clean": {"rev-vdW-DF2": -1.55, "r²SCAN+rVV10": -1.92, "optB88-vdW": -1.29, "RPBE": -1.28}}, "rates": {"about": "By transition-state theory, at kT/h over the highest in free energy of the top and the two sides, with no tunnelling, diffusion or count of equivalent paths. Where two fragments meet, a constant is per site, and is to be multiplied by both coverages. The adsorbate's atoms vibrate harmonically on a rigid slab, with imaginary modes and those under 50 cm⁻¹ raised to that, which understates the entropy of what is loosely bound. They leave out the layer's own vibrations and the entropy of its arrangements.", "°C": [200, 300, 400], "forward": {"rev-vdW-DF2_zero_point_change_to_the_top_eV": 0.0, "rev-vdW-DF2_prefactor_over_the_top_at_300_°C_per_s": "2.5e+11", "log10_rate_constant_per_s": {"rev-vdW-DF2": [9.4, 9.7, 9.9], "r²SCAN+rVV10": [10.2, 10.4, 10.5], "optB88-vdW": [9.2, 9.6, 9.8], "RPBE": [5.1, 6.2, 6.9], "range": [5.1, 4.2, 3.6], "range_without_RPBE": [1.0, 0.8, 0.7]}}, "backward": {"rev-vdW-DF2_zero_point_change_to_the_top_eV": 0.02, "rev-vdW-DF2_prefactor_over_the_top_at_300_°C_per_s": "5.7e+13", "log10_rate_constant_per_s": {"rev-vdW-DF2": [4.8, 6.5, 7.6], "r²SCAN+rVV10": [2.3, 4.4, 5.8], "optB88-vdW": [7.3, 8.5, 9.3], "RPBE": [7.6, 8.7, 9.5], "range": [5.3, 4.3, 3.7], "range_without_RPBE": [5.0, 4.1, 3.5]}}, "from_the_gas": {"about": "Of an ideal gas that is trapped at every collision, and then either leaves or takes this step, on 15 sites a nm². It assumes a free way to where the path begins, which may be a ready hole in the layer, so the real chance may be orders of magnitude lower.", "collisions_per_site_and_s_at_10_Pa": [14000.0, 13000.0, 12000.0], "log10_chance_per_collision_if_the_way_in_is_free": {"rev-vdW-DF2": [-2.6, -2.5, -2.4], "r²SCAN+rVV10": [-1.6, -1.7, -1.7], "optB88-vdW": [-1.7, -1.8, -1.8], "RPBE": [-11.0, -9.4, -8.3], "range": [9.4, 7.7, 6.6], "range_without_RPBE": [1.0, 0.8, 0.7]}}}, "in_rev-vdW-DF2": {"apart": {"SiH4*": "it lies clear of the slab", "H*": "H to 2 Ir", "SiH3*": "Si to 2 Ir; H to 1 Ir"}, "along_the_path": {"before": {"eV_against_the_top_on_the_structures_mesh": -0.19, "parting_Si1–H2_Å": 1.49, "bonded": "it lies clear of the slab"}, "top": {"eV_against_the_top_on_the_structures_mesh": 0.0, "parting_Si1–H2_Å": 1.52, "bonded": "no bond to the slab"}, "after": {"eV_against_the_top_on_the_structures_mesh": -0.62, "parting_Si1–H2_Å": 2.55, "bonded": "Si to 1 Ir and 1 Si; H to 2 Ir; H to 1 Si"}}, "at_the_top": {"bonds_to_the_slab_Å": "none, and the nearest contact is 2.33 Å", "own_bonds_Å": {"Si1–H2": 1.52, "Si1–H3": 1.48, "Si1–H4": 1.49, "Si1–H5": 1.49}, "bader_charge_e": 0.07, "bader_charges_e": {"Si1": 2.6, "H2": -0.62, "H3": -0.64, "H4": -0.64, "H5": -0.63}, "work_function_eV": {"the_layer_alone": 5.32, "with_it": 5.21}, "wavenumbers_cm-1": "17i 84 120 196 253 277 849 868 876 925 943 1918 2182 2214 2239", "to_the_nearest_spectators_Å": ["H3–F(l) 2.37", "H3–F(l) 2.82", "Si1–F(l) 3.02"], "structure_Å": "Si1 0.00 0.00 3.05; H2 0.37 -0.47 1.65; H3 -1.47 -0.13 3.20; H4 0.38 1.43 3.17; H5 0.72 -0.82 4.06; F(l) -3.59 -1.16 2.93; F(l) -3.64 1.56 2.58; F(l) 2.95 0.23 2.44"}}, "notes": ["On the clean face's lowest proposed path DFT found no saddle, as it only falls towards the products, so there is no top to compare.", "In RPBE the reactant lies above the free molecule at this structure, so barriers and rates from that state mean little there."], "doubts": ["Some of these results are doubtful; see the notes after them."], "notes_on_the_results": {"doubts": ["In rev-vdW-DF2 3 of 5 starts of SiH4* on the clean face didn't stay as they were. The lowest of those became SiH3* + H*, 0.38 eV below the given state, which may be short-lived.", "In rev-vdW-DF2 1 of 5 starts of SiH3* didn't stay as they were. The lowest of those became SiH2* + H*, 0.03 eV above the given state, which may be short-lived.", "In rev-vdW-DF2 2 of 5 starts of SiH3* on the clean face didn't stay as they were. The lowest of those became SiH2* + H*, 0.30 eV below the given state, which may be short-lived."]}, "run_times": ["a search for a fragment's layers with the learned potential PET-MAD (144 atoms): 4,819 s on 16 vCPUs (AMD EPYC).", "anneals by molecular dynamics, and relaxations with a learned potential, and not DFT (124 atoms): 102 s on one shared H100.", "relaxations with a learned potential, and not DFT (124 atoms): 2 s on one shared H100.", "rev-vdW-DF2 relaxation of a slab in our DFT code, 4 runs (124 atoms): 164 to 393 s each on 16 vCPUs (AMD EPYC).", "rev-vdW-DF2 single point on a slab in our DFT code, with a search for lower electronic states, 3 runs (124 to 129 atoms): 37 to 712 s each on 16 vCPUs (AMD EPYC, Intel Xeon).", "a search for a fragment's poses with the learned potential PET-MAD (101 atoms): 160 s on 16 vCPUs (AMD EPYC).", "a search for a step's saddles with the learned potential PET-MAD, 2 runs (101 to 129 atoms): 1,366 to 2,192 s each on 16 vCPUs (AMD EPYC, Intel Xeon).", "a search for a fragment's poses among spectators with the learned potential PET-MAD (129 atoms): 464 s on 16 vCPUs (Intel Xeon).", "rev-vdW-DF2 search for a saddle and its ends in our DFT code, with the learned potential PET-MAD choosing the steps (129 atoms): 1,131 s on 16 vCPUs (AMD EPYC).", "r²SCAN+rVV10 single point on a slab in our DFT code, with a search for lower electronic states, 2 runs (124 to 129 atoms): 262 to 372 s each on 16 vCPUs (AMD EPYC, Intel Xeon).", "optB88-vdW single point on a slab in our DFT code, with a search for lower electronic states, 2 runs (124 to 129 atoms): 64 to 70 s each on 16 vCPUs (AMD EPYC, Intel Xeon).", "RPBE single point on a slab in our DFT code, with a search for lower electronic states, 2 runs (124 to 129 atoms): 53 to 55 s each on 16 vCPUs (AMD EPYC, Intel Xeon).", "rev-vdW-DF2 force constants of an adsorbate by finite differences in our DFT code (129 atoms): 1,049 s on 16 vCPUs (Intel Xeon)."]}